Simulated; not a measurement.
{"series": "NiCl2*, on the clean faces of conductors", "what_changes": "the face", "about": "These values are gathered from the members' own records, and the series may have further members that aren't given here. A pair of members is compared in the methods that have both. The methods disagree on it if two put it in opposite orders, each by more than any stated margin, and it's otherwise too close to tell if one is within that margin. Signs are counted likewise. A percentage is null where the mean size is within the margin. Agreement between methods doesn't show that they're right.", "quantities": [{"quantity": "the energy of NiCl2(g) → NiCl2*, in eV", "methods_and_checks": ["Plane-wave PAW DFT. rev-vdW-DF2 made the structures and vibrations, from starts that learned potentials proposed, and r²SCAN+rVV10, optB88-vdW and RPBE are single points on those structures. optB88-vdW is close kin to rev-vdW-DF2, so their agreement shows little, and RPBE has no dispersion, so it binds large fragments too weakly. A star marks what is adsorbed. Each fragment is alone in its cell on a clean face, where a film that grows is crowded and rough. Energies are electronic, with no zero-point energy unless they say so. Against 9 binding energies of H, O and small molecules on Ru, Rh and Ir, derived from measurements, the mean absolute error was 0.33 eV (29% of the mean size) in rev-vdW-DF2, 0.49 (43%) in r²SCAN+rVV10, 0.33 (29%) in optB88-vdW and 0.29 (25%) in RPBE. In rev-vdW-DF2, all of them were too strong. RPBE's error is mostly that of NH₃ and two alkanes, which it binds too weakly or not at all. In rev-vdW-DF2, 7 differences between them of over 0.2 eV (0.61 on average) were 25% off, and 100% had the right sign. So rev-vdW-DF2 missed our pass mark (0.2 eV and 25%, with differences under 50% off and 85% right in sign). Trends between faces are barely tested. No measured case had a halogen, a precursor or a large ligand, or was on Mo or a compound. In all 26 whole reactions that were checked against tabulated enthalpies (of metal halides, carbonyls and RuO₄), all four methods put the way from the gaseous precursor to the film too far uphill, by a mean 1.6 to 1.9 eV a molecule (47% to 57% of the mean size). Their spread doesn't show this error, and how it's shared among the steps is unknown."], "members": [{"member": "Ni(111)", "rev-vdW-DF2": -3.18, "r²SCAN+rVV10": -3.24, "optB88-vdW": -3.14, "RPBE": -1.83}, {"member": "NiAl(100)", "rev-vdW-DF2": -5.54, "r²SCAN+rVV10": -5.37, "optB88-vdW": -5.55, "RPBE": -4.45}, {"member": "NiAl(110)", "rev-vdW-DF2": -3.1, "r²SCAN+rVV10": -2.76, "optB88-vdW": -3.09, "RPBE": -2.0}, {"member": "NiSi(010)", "note": "In DFT 2 of its 5 starts didn't stay whole, and the lowest of those became NiCl* + Cl*, so this minimum may be a high and short-lived one, whose energy is no guide to how strongly the face binds it.", "rev-vdW-DF2": -3.85, "r²SCAN+rVV10": -3.72, "optB88-vdW": -3.7, "RPBE": -2.68}, {"member": "NiSi(111)", "rev-vdW-DF2": -4.15, "r²SCAN+rVV10": -4.05, "optB88-vdW": -4.03, "RPBE": -2.95}, {"member": "NiSi₂(111)", "rev-vdW-DF2": -3.18, "r²SCAN+rVV10": -2.77, "optB88-vdW": -3.18, "RPBE": -2.14}, {"member": "Ni₂Al₃(10-11)", "rev-vdW-DF2": -5.51, "r²SCAN+rVV10": -5.36, "optB88-vdW": -5.55, "RPBE": -4.56}, {"member": "δ-Ni₂Si(100)", "rev-vdW-DF2": -3.88, "r²SCAN+rVV10": -3.69, "optB88-vdW": -3.79, "RPBE": -2.74}], "agreement": {"margin": 0.05, "all methods but RPBE": {"on_each_member's_sign": {"agree": 8, "disagree": 0}, "on_each_pair's_order": {"agree": 23, "disagree": 0, "too_close_to_tell": 5}}, "all methods": {"on_each_member's_sign": {"agree": 8, "disagree": 0}, "on_each_pair's_order": {"agree": 23, "disagree": 2, "too_close_to_tell": 3}}, "r²SCAN+rVV10 against rev-vdW-DF2": {"on_each_member's_sign": {"agree": 8, "disagree": 0}, "on_each_pair's_order": {"agree": 24, "disagree": 0, "too_close_to_tell": 4}, "mean_difference": 0.179, "mean_absolute_difference_as_percent_of_the_mean_size": 4.8, "mean_absolute_difference_in_changes_between_members_as_percent_of_their_mean_size": 14.8}, "optB88-vdW against rev-vdW-DF2": {"on_each_member's_sign": {"agree": 8, "disagree": 0}, "on_each_pair's_order": {"agree": 24, "disagree": 0, "too_close_to_tell": 4}, "mean_difference": 0.045, "mean_absolute_difference_as_percent_of_the_mean_size": 1.4, "mean_absolute_difference_in_changes_between_members_as_percent_of_their_mean_size": 7.2}, "RPBE against rev-vdW-DF2": {"on_each_member's_sign": {"agree": 8, "disagree": 0}, "on_each_pair's_order": {"agree": 24, "disagree": 1, "too_close_to_tell": 3}, "mean_difference": 1.13, "mean_absolute_difference_as_percent_of_the_mean_size": 27.9, "mean_absolute_difference_in_changes_between_members_as_percent_of_their_mean_size": 12.3}}}]}